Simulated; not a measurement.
{"formula": "C16H8N6", "space_group": "P2_1/c", "property": "band gap", "method": {"name": "HSE06, without phonons or spin–orbit coupling, but for the values that name the coupling", "program": "dft", "known_error": ""}, "notes": ["Coordinates of k are in the reciprocal axes of the conventional cell."], "values": {"band_gap_eV": 3.02, "gap_type": "direct", "valence_top_at": "Γ", "conduction_bottom_at": "Γ", "least_direct_gap_eV": 3.02, "band_gap_with_spin_orbit_eV": 3.02}, "structure": {"cell": {"a": 4.748, "b": 12.051, "c": 11.137, "beta": 91.67}, "sites": [["C", "4e", 0.0161, 0.1709, 0.165], ["C", "4e", 0.0474, 0.1486, 0.509], ["C", "4e", 0.1338, 0.7351, 0.0183], ["C", "4e", 0.149, 0.6739, 0.4411], ["C", "4e", 0.1931, 0.2415, 0.6946], ["C", "4e", 0.21, 0.1511, 0.616], ["C", "4e", 0.3349, 0.581, 0.4726], ["C", "4e", 0.3918, 0.0605, 0.6441], ["H", "4e", 0.0057, 0.0996, 0.2237], ["H", "4e", 0.0689, 0.0798, 0.4477], ["H", "4e", 0.2611, 0.7331, 0.1004], ["H", "4e", 0.3166, 0.2419, 0.7779], ["N", "4e", 0.2858, 0.0173, 0.919], ["N", "4e", 0.4643, 0.0147, 0.3335], ["N", "4e", 0.4546, 0.0995, 0.9466]], "relaxed_in": "r²SCAN+rVV10", "starting_structure": "a measured one from the Crystallography Open Database"}, "ground_state": {"method": "r²SCAN+rVV10", "program": "dft", "energy_above_hull_meV_per_atom": 347, "band_gap_eV": 1.67, "magnetic_order": "none"}, "notes_on_the_results": {"notes": ["The valence bands are as high at the zone-boundary point k = (0.5, 0, 0), to within 0.01 eV.", "Spin–orbit coupling doesn't change the gap in r²SCAN on this structure, and so is taken not to change HSE06's.", "The remaining notes are on the crystal's structure and ground state.", "Its volume ends 7% smaller than in the measured structure from which it began. The calculation leaves out thermal and zero-point expansion."]}, "run_times": {"this_property": ["HSE06 single point with band energies (60 atoms, 20 k-points, bands at 7 k-points): 37 s on 32 vCPUs (Intel Xeon).", "r²SCAN single point, 2 runs (60 atoms): 5 s (20 k-points) and 32 s (72 k-points) on 16 vCPUs.", "r²SCAN single point with band energies, 2 runs (60 atoms, 20 k-points): 9 s (bands at 29 k-points) and 17 s (bands at 69 k-points) on 16 vCPUs (AMD EPYC).", "r²SCAN+SOC single point with band energies (60 atoms, 20 k-points, with a search for the band edges over many further k-points): 17 s on 16 vCPUs (AMD EPYC).", "Together these used 41 vCPU-minutes.", "Of these, the runs added for a study of the band edges with spin–orbit coupling (methods run: r²SCAN, r²SCAN+SOC) used 21 vCPU-minutes.", "A calculation may also rest on runs that weren't added for it."]}}